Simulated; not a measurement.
{"formula": "KPbPu2Cl8", "space_group": "P2/m", "property": "relaxed structure and formation energy", "method": {"name": "r²SCAN+U (U = 1 eV on Pu)", "program": "dft", "known_error": "On 18 oxides and halides of Np and Pu in our tests, each left out of the fit of its elements' energies, it missed measured formation enthalpies by 0.04 eV per atom on average, but, partly against estimated enthalpies, it put some halides 0.05 to 0.27 too low."}, "notes": ["A learned potential took the relaxation's first steps, and DFT finished it. No distortion of lower symmetry was looked for, except any that an order of spins or orbitals brings, so the crystal may be unstable against one.", "The values with spin–orbit coupling rest on a further run, with no atom moved and the spins started along c. All the others leave it out. Without spin–orbit coupling, the formation energy of a compound of Pb or Bi is probably too low.", "The hull is built from a list of measured and predicted phases of these elements, in the same method. Most of those were relaxed by a learned potential and then loosely by DFT, which in a few left the potential's cell as it was.", "The energies of the metals with a U, and of O₂, F₂ and Cl₂, each have a shift that is fitted to measured formation enthalpies.", "The density takes Pu's mass number as 244.", "The states at the Fermi level are averaged over about 0.1 eV.", "A label such as Cl1 counts that element's sites, in the structure's order.", "The formation energy is relative to bcc K, fcc Pb, Pu's fitted energy and Cl₂'s fitted energy.", "Our list of phases has no other structure of this formula, so none was compared.", "The moments on plutonium are the spins alone, without the orbital moment, which opposes the spin and is usually as large or larger. The real moments on plutonium, and their order, may be quite different, and in many such metals they vanish. With five 5f electrons plutonium's real moment is about 1 μB at most, and with six it is zero, so a larger spin here doesn't mean a larger real moment.", "Plutonium has no stable isotope, so this crystal is radioactive.", "The formation energy isn't corrected for spin–orbit coupling.", "r²SCAN+U can choose the wrong magnetic order, or give one to a crystal that really has none."], "caution": "Some of these results are doubtful; see the notes after them.", "structure": {"cell": {"a": 6.634, "b": 8.818, "c": 6.706, "beta": 91.09}, "sites": [["K", "1a", 0, 0, 0], ["Pb", "1b", 0, 0.5, 0], ["Pu", "2l", 0.5, 0.249, 0.5], ["Cl", "2m", 0.2752, 0, 0.635], ["Cl", "2n", 0.2692, 0.5, 0.6495], ["Cl", "4o", 0.2533, 0.2642, 0.1612]], "relaxed_in": "r²SCAN+U (U = 1 eV on Pu)", "before_relaxation": {"source": "a calculated one from the Alexandria database", "space_group": "P2/m", "cell": {"a": 6.678, "b": 8.726, "c": 6.9, "beta": 91.06}, "sites": [["K", "1a", 0, 0, 0], ["Pb", "1b", 0, 0.5, 0], ["Pu", "2l", 0.5, 0.2498, 0.5], ["Cl", "2m", 0.2855, 0, 0.6428], ["Cl", "2n", 0.2797, 0.5, 0.6575], ["Cl", "4o", 0.2455, 0.2649, 0.1792]]}}, "values": {"formation_energy_eV_per_atom": -2.107, "energy_above_hull_meV_per_atom": 98, "band_gap_eV": 0.0, "states_at_fermi_level_per_eV_per_atom": 0.42, "unenhanced_sommerfeld_coefficient_mJ_per_K2_per_mol_of_atoms": 0.99, "density_g_per_cm3": 4.31, "volume_Å3_per_atom": 32.69, "magnetic_order": "ferromagnetic", "kind_of_order_is_decided_in_this_method": false, "net_moment_μB_per_formula_unit": 11.0, "band_gap_with_spin_orbit_eV": 0.0, "states_at_fermi_level_with_spin_orbit_per_eV_per_atom": 0.5, "dimensions_of_bonding": 3, "is_polar": false, "nearest_neighbours_Å": {"Pu–Cl": 2.78, "Pb–Cl": 2.87, "K–Cl": 3.06}, "neighbours": {"K": "6 Cl (4 at 3.06 and 2 at 3.08 Å) [KCl₆ octahedron, angles 81 to 99°]", "Pb": "6 Cl (4 at 2.87 and 2 at 2.98 Å) [PbCl₆ octahedron, angles 87 to 93°]", "Pu": "6 Cl (2 at 2.78, 2 at 2.81 and 2 at 2.88 Å) [PuCl₆ octahedron, angles 77 to 101°]", "Cl1": "2 Pu at 2.81 Å and 1 K at 3.08 Å", "Cl2": "2 Pu at 2.88 Å and 1 Pb at 2.98 Å", "Cl3": "1 Pu at 2.78 Å, 1 Pb at 2.87 Å and 1 K at 3.06 Å"}, "lowest_mixture_of_other_formulas": [{"formula": "PuCl3", "space_group": "P6_3/m", "share_of_atoms": 0.5, "formation_energy_eV_per_atom": -2.461, "structure_is_from": "the Materials Project"}, {"formula": "K2PuCl5", "space_group": "Pnma", "share_of_atoms": 0.333, "formation_energy_eV_per_atom": -2.403, "structure_is_from": "the Materials Project"}, {"formula": "PbCl2", "space_group": "Pnma", "share_of_atoms": 0.125, "formation_energy_eV_per_atom": -1.383, "structure_is_from": "the Materials Project"}, {"formula": "Pb", "share_of_atoms": 0.042}], "energy_above_that_mixture_meV_per_atom": 98}, "notes_on_the_results": {"notes": ["Through its 6 Cl, Pb shares corners with 8 Pu. Through its 6 Cl, Pu shares edges with 2 Pu, and corners with 4 Pb. That count leaves out K.", "The magnetic order is undecided, since the lowest states are too close to rank with confidence.", "Occupations of the f shells' natural orbitals, out of 1 for each spin, with U = 1 eV on Pu: Pu, majority 1.00 × 2, 0.99 × 3, 0.52, 0.04 and minority 0.03, 0.02 × 2, 0.01 × 3, 0.00. These 5f orbitals are found without spin–orbit coupling, which would mix them, so the real states are combinations of them.", "The electrons with a U may settle in several states, and this is the lowest that a search found in this cell.", "Any gap is under 0.05 eV. Its Fermi level lies about 0.1 eV above a gap of about 0.9 eV, with 1 electron between them for every 12 atoms, and about 0.2 eV below a gap of about 0.5 eV, with 1 hole between them for every 12 atoms.", "The crystal comes out as a metal with its U, which suits insulators: a U favours moments, and an order of charges or orbitals that would open a gap can be missed."]}, "run_times": {"relaxation_and_ground_state": ["The learned potential PET-OMat, first guess at the structure, which DFT may not use (12 atoms): 9 s on 4 vCPUs (Intel Xeon).", "r²SCAN+U single point, 4 runs (12 atoms, spin-polarised): from 34 s (16 k-points, light settings) to 1.8 min (24 k-points) on 4 vCPUs (Intel Xeon), summing to 4.2 min.", "r²SCAN+U single point, 24 runs (spin-polarised): from 20 s (12 atoms, 72 k-points, light settings) to 6.5 min (24 atoms, 128 k-points) on 16 vCPUs, summing to 35 min.", "r²SCAN+U search for the lowest filling of the orbitals, 2 runs (12 atoms, 8 k-points, spin-polarised, light settings): 48 to 66 s each on 4 vCPUs (Intel Xeon).", "r²SCAN+U relaxation (12 atoms, 96 k-points, spin-polarised, 13 steps): 5.5 min on 16 vCPUs (AMD EPYC).", "r²SCAN+U single point with band energies, 3 runs (12 atoms, 256 k-points, spin-polarised): from 2.1 min (bands at 31 k-points) to 3.5 min (bands at 30 k-points) on 16 vCPUs (Intel Xeon), summing to 8.2 min.", "r²SCAN+U single point with density of states (12 atoms, 54 k-points, 432-point k-mesh for the density of states, spin-polarised): 1.7 min on 16 vCPUs (Intel Xeon).", "r²SCAN+U+SOC single point with density of states (12 atoms, 54 k-points, 432-point k-mesh for the density of states): 10 min on 16 vCPUs (Intel Xeon).", "Together these used 16 vCPU-hours."]}}